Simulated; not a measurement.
{"formula": "TaV4Ga3", "space_group": "Immm", "property": "altermagnetism and spin splitting", "method": {"name": "r²SCAN", "program": "dft", "known_error": "Its classing of a given order agreed with a second analysis for all 137 antiferromagnets in our tests, so it is as sure as the calculated order and structure."}, "notes": ["The values leave out spin–orbit coupling."], "caution": "The crystal's structure or ground state is in some doubt; see the notes after the results.", "structure": {"cell": {"a": 3.458, "b": 4.114, "c": 16.133}, "sites": [["Ta", "2a", 0, 0, 0], ["V", "4i", 0, 0, 0.2421], ["V", "4j", 0.5, 0, 0.127], ["Ga", "2c", 0.5, 0.5, 0], ["Ga", "4j", 0.5, 0, 0.3659]], "relaxed_in": "r²SCAN", "starting_structure": "a calculated one from the Alexandria database"}, "values": {"is_altermagnet": false, "largest_spin_moment_within_a_sphere_μB": 0.6}, "ground_state": {"method": "r²SCAN", "program": "dft", "energy_above_hull_meV_per_atom": 89, "magnetic_order": "antiferromagnetic"}, "notes_on_the_results": {"notes": ["In the calculated order, spins are opposed in all of the V2–V2 pairs at 3.46 Å and in all at 4.10 Å. An element's sites are numbered as they come in the structure. The real crystal's pattern can be another.", "It isn't an altermagnet, since a translation takes one spin's atoms to the other's, which makes the two spins' bands the same at every k-point. None of the orders that were searched is one.", "The remaining notes are on the crystal's structure and ground state.", "Only some starts reach its moments, and DFT often gives such a metal moments that the real one lacks, so this one's may not be real."]}}